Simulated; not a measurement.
{"formula": "AcAlNpO6", "space_group": "P312", "property": "Mössbauer parameters", "of": {"nucleus": "237Np"}, "method": {"name": "r²SCAN", "program": "dft", "known_error": "In our tests its isomer shifts missed 6 measured ones by 6 mm/s on average, of a range of 92."}, "notes": ["The parameters are for atoms at rest. They are calculated with harder PAW data than usual. Velocities are for the γ ray of 59.54 keV. They are calculated without the U, on the structure and in the magnetic order that r²SCAN+U gave. The coupling is eQVzz, for the ground level's tabulated quadrupole moment Q of +3886 mb (Stone, IAEA, INDC(NDS)-0833, 2021).", "The isomer shift is against NpAl₂, from the density at the nucleus by a straight line that is fitted to the measured shifts of 6 sites. So few sites, of which only one is in a metal, make the known error itself unsure. The one of Np(VI) was missed by 16 mm/s when it was left out of the fit. We haven't compared this nucleus's calculated couplings with measured ones.", "Spin–orbit coupling is left out, which can move the gradients at and beside Np. In our tests it moved some heavy elements' by next to nothing, and Bi's in Bi₂Se₃ by over half.", "The gradients are those of the magnetic state, whose order, uneven filling of the orbitals or slight distortion can give a site a gradient or an asymmetry that the structure's symmetry forbids.", "The line was fitted to shifts from −57 to +35 mm/s, so one outside that range may be further off.", "The remaining notes are on the crystal's structure and ground state.", "The ground state's moments on neptunium are the spins alone, without the orbital moments that spin–orbit coupling brings. The real moments on neptunium, and their order, may be quite different, or they may vanish.", "With spin–orbit coupling a gap in r²SCAN+U is usually too narrow, so it needn't be nearer the real one than the gap without.", "r²SCAN+U can choose the wrong magnetic order, or give one to a crystal that really has none."], "caution": "The crystal's structure or ground state is in some doubt; see the notes after the results.", "values": {"sites": {"Np": {"isomer_shift_mm_per_s": -62, "quadrupole_coupling_mm_per_s": null}}}, "structure": {"cell": {"a": 5.278, "c": 5.418}, "sites": [["Al", "1a", 0, 0, 0], ["Ac", "1d", "1/3", "2/3", 0.5], ["Np", "1e", "2/3", "1/3", 0], ["O", "6l", 0.3143, 0.0279, 0.2022]], "relaxed_in": "r²SCAN+U (U = 1 eV on Np)", "starting_structure": "a calculated one from the Alexandria database"}, "ground_state": {"method": "r²SCAN+U", "program": "dft", "energy_above_hull_meV_per_atom": 19, "magnetic_order": "ferromagnetic", "kind_of_order_is_decided_in_this_method": false}, "notes_on_the_results": {"notes": ["At Np the calculation gives a quadrupole coupling eQVzz of +62.09 mm/s, from Vzz = +31.7 along c and η = 0, with Vzz in 10²¹ V/m².", "No quadrupole coupling is given as a value, since the f shell may be partly filled, and this calculation can't be relied on for which of its orbitals are filled.", "No hyperfine field is given, since at Np it usually comes mostly from the 5f electrons' orbital moment, which needs spin–orbit coupling.", "The remaining notes are on the crystal's structure and ground state.", "The magnetic order is undecided, since the lowest states are too close to rank with confidence.", "The gap depends on the order: in r²SCAN+U and on the same k-points, another state, with opposed spins and no net moment, has a gap that is 0.09 eV wider.", "The electrons with a U may settle in several states, and this is the lowest that a search found in this cell."]}, "run_times": {"this_property": ["r²SCAN single point, 2 runs (9 atoms, spin-polarised): 17 s (81 k-points) and 46 s (7×7×7 k-mesh) on 4 vCPUs (Intel Xeon).", "r²SCAN single point with electric field gradients (9 atoms, 7×7×7 k-mesh, spin-polarised, 800 eV cutoff): 77 s on 4 vCPUs (Intel Xeon).", "Together these used 9.3 vCPU-minutes."]}}